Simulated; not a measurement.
{"formula": "Ba3Sr3Sb2P4", "space_group": "P-62m", "property": "refractive index and optical absorption", "method": {"name": "r²SCAN+rVV10 by independent particles, moved to HSE06's gap, without excitons, local fields, phonons or spin–orbit coupling", "program": "dft", "known_error": "In our tests on 54 crystals with direct gaps over 1.2 eV, it missed the refractive index measured below the gap by 3% on average, while Abbe numbers were about a quarter too high, and absorption near the edge was often only half the measured."}, "notes": ["Local fields, which are strong in a molecule or a molecular ion, would lower the index most along its bonds, and can halve the birefringence. If p, d or f levels of Sb form a band edge, spin–orbit coupling mixes them, which can brighten a weak or forbidden transition, though not one that parity forbids, and can shrink the spread between polarisations.", "The remaining notes are on the crystal's structure and ground state.", "Without spin–orbit coupling, a narrow gap in r²SCAN+rVV10 of a compound of Sb, Te, Hg or Tl can be too wide as well as too narrow.", "With spin–orbit coupling a gap in r²SCAN+rVV10 is usually too narrow, so it needn't be nearer the real one than the gap without."], "values": {"refractive_index_at_long_wavelengths": 2.78, "electronic_permittivity": 7.85, "refractive_index_at_589_nm": 3.89, "refractive_index_at_589_nm_by_polarisation": {"across c": 2.98, "along c": 5.72}, "birefringence_at_long_wavelengths": 0.755, "birefringence_at_589_nm": 2.742, "abbe_number": null, "onset_of_direct_absorption_at_1_per_μm_eV": 1.69, "onset_above_band_gap_eV": 0.75, "onset_of_direct_absorption_at_10_per_μm_eV": 2.05, "direct_absorption_at_589_nm_per_μm": 18, "efficiency_of_an_ideal_solar_cell_0.5_μm_thick_by_direct_absorption_percent": 14.5}, "structure": {"cell": {"a": 8.475, "c": 6.476}, "sites": [["Ba", "3f", 0.3776, 0, 0], ["Sr", "3g", 0.6697, 0, 0.5], ["Sb", "2e", 0, 0, 0.2197], ["P", "4h", "1/3", "2/3", 0.3216]], "relaxed_in": "r²SCAN+rVV10", "starting_structure": "a calculated one from the Open Quantum Materials Database"}, "ground_state": {"method": "r²SCAN+rVV10", "program": "dft", "energy_above_hull_meV_per_atom": 35, "magnetic_order": "none"}, "notes_on_the_results": {"notes": ["Every transition is moved up by 0.47 eV, which makes the least direct gap 1.36 eV, as in HSE06. The band gap in HSE06 is 0.94 eV, and without phonons nothing is absorbed between the two.", "The transition across r²SCAN+rVV10's least direct gap, at A, is weak: its Kane energy 2|p|²/m is 0.11 eV, as a mean over polarisations (0.17 across c and 0.00 along c). That is summed over the 2 transitions within about 0.03 eV of the lowest. The first transition at that point whose mean Kane energy is 1 eV or more lies 0.93 eV higher.", "Direct absorption that is under 1 per μm, but can still matter in a thick piece, begins at the least direct gap of 1.36 eV.", "Some polarisation reaches 1 per μm at 1.60 eV, and at 1.90 eV all of them do, a spread of 0.29 eV. By axis, it is first reached at 1.90 eV across c and 1.60 eV along c.", "Up to 8 eV, the mean ε₂, smoothed by 0.1 eV, has peaks of 11 at 2.3 eV, 11 at 4.5 eV and 5.6 at 6.9 eV.", "Light of 589 nm lies above the direct gap, so the index there is the real part of a complex one, which we haven't tested and which can change fast with the wavelength. The mean index doesn't rise from 656 nm to 486, where it is 3.46 and 2.55, so it has no Abbe number.", "The mean indices, the absorption, its onsets and the efficiency are from n and k averaged over the three principal polarisations, whose permittivities are the eigenvalues of the complex tensor. The electronic permittivity is the mean of those eigenvalues in the static limit, and so needn't be the mean index squared. At 589 nm the three polarisations have indices of 2.98, 2.98 and 5.72, and coefficients 4πk/λ of 6.4, 6.4 and 42 per μm. Where the polarisations differ much, a real film or powder can be far from their mean, depending on its grains' size and orientation.", "Sunlight (AM1.5G) offers 51.5 mA/cm² above the band gap of 0.94 eV, of which a film 500 nm thick on a mirror, with no reflection at its front, absorbs 24.9 by direct transitions. With only the radiative loss of a perfect absorber with that gap, a film's efficiency would be 14.5%. With so indirect a gap a real film also absorbs with a phonon's help, as silicon does, and could be far more efficient.", "Spin–orbit coupling, which is left out, narrows the band gap by 0.11 eV, but hardly changes the least direct one.", "The onsets share the error of HSE06's gap. In our tests on 27 semiconductors to which it gave under 1 eV, HSE06 missed the measured gap by 0.2 eV on average."]}, "run_times": {"this_property": ["HSE06 single point with band energies (12 atoms, 80 k-points, bands at 5 k-points): 78 s on 16 vCPUs (AMD EPYC).", "r²SCAN+rVV10 single point with independent-particle optics (12 atoms, 150 k-points, 155 bands, k·p interpolation between the k-points): 2.3 min on 4 vCPUs (AMD EPYC).", "r²SCAN+rVV10 single point with independent-particle optics (12 atoms, 150 k-points, 1 k-point for the optics, 51 empty bands): 61 s on 4 vCPUs (AMD EPYC).", "Together these used 34 vCPU-minutes."]}}